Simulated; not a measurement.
{"formula": "BiOBr", "space_group": "P4/nmm", "property": "Seebeck coefficient against doping and temperature", "of": {"carriers": "holes"}, "method": {"name": "Boltzmann equation at a constant relaxation time, on r²SCAN's bands with spin–orbit coupling and without rVV10", "program": "The DFT code and BoltzTraP2 26.3.1", "known_error": "In our only tests with gaps over 1 eV in r²SCAN, on three oxides and TiCoSb, whose gaps reach 2.2 eV, it fell short of all 14 measured coefficients, typically by a third. Our checks add no k-points between the lines that a note describes, so a value can occasionally be off by several times what they show, above all where many bands cross near an edge, as in a supercell."}, "notes": ["Each mass is that of one parabolic band with as many holes and the same conductivity or Seebeck coefficient.", "The values without an axis are for grains of all orientations side by side.", "While one sign of carrier conducts, the coefficient depends on how the relaxation time changes with energy, and not on its length. The second set of values has scattering in proportion to the density of states, which in doped crystals missed measurements by more, nearly always falling short, and sometimes had the wrong sign.", "Doping only moves the Fermi level in the static crystal's bands, which is crude at 10²¹ per cm³. Phonon drag and polarons are left out, and whether the crystal can be so doped or so heated isn't calculated.", "The remaining notes are on the crystal's structure and ground state.", "Without spin–orbit coupling, a wide gap in r²SCAN+rVV10 of an oxide of Bi is typically within about 10% of the measured edge of absorption.", "With spin–orbit coupling a gap in r²SCAN+rVV10 is usually too narrow, so it needn't be nearer the real one than the gap without."], "caution": "Some of these results are doubtful; see the notes after them.", "values": {"net_doping_per_cm3": [1e+18, 1e+19, 1e+20, 1e+21], "seebeck_coefficient_microvolt_per_K": {"300 K": [669, 471, 279, 128], "600 K": [778, 580, 383, 197], "900 K": [829, 631, 433, 239]}, "seebeck_coefficient_with_scattering_by_density_of_states_microvolt_per_K": {"300 K": [590, 392, 200, 55], "600 K": [703, 505, 309, 137], "900 K": [772, 573, 376, 192]}, "seebeck_coefficient_by_axis_microvolt_per_K": {"a": {"300 K": [670, 473, 281, 128], "600 K": [777, 579, 382, 195], "900 K": [826, 628, 430, 236]}, "c": {"300 K": [650, 453, 261, 118], "600 K": [786, 588, 392, 216], "900 K": [862, 663, 466, 277]}}, "conductivity_over_relaxation_time_1e18_per_ohm_m_s": {"300 K": [0.021, 0.21, 2.1, 17], "600 K": [0.016, 0.16, 1.6, 15], "900 K": [0.013, 0.13, 1.3, 13]}, "conductivity_over_relaxation_time_by_axis_1e18_per_ohm_m_s": {"a": {"300 K": [0.029, 0.29, 2.9, 24], "600 K": [0.022, 0.22, 2.2, 20], "900 K": [0.018, 0.18, 1.8, 17]}, "c": {"300 K": [0.0055, 0.055, 0.52, 3.7], "600 K": [0.0038, 0.038, 0.38, 3.4], "900 K": [0.0035, 0.035, 0.35, 3.4]}}, "fermi_level_below_the_valence_band_top_eV": {"300 K": [-0.13, -0.07, -0.01, 0.07], "600 K": [-0.34, -0.22, -0.1, 0.04], "900 K": [-0.57, -0.39, -0.21, -0.02]}, "conductivity_mass_in_electron_masses": {"300 K": [1.3, 1.3, 1.4, 1.6], "600 K": [1.8, 1.8, 1.8, 1.9], "900 K": [2.1, 2.1, 2.1, 2.2]}, "seebeck_mass_in_electron_masses": {"300 K": [3.9, 3.9, 4.0, 4.9], "600 K": [4.5, 4.5, 4.6, 4.7], "900 K": [4.5, 4.5, 4.5, 4.5]}, "highest_power_factor_over_relaxation_time_1e10_W_per_m_K2_s": {"300 K": 28, "600 K": 57, "900 K": 73}, "doping_at_that_power_factor_per_cm3": {"300 K": 1e+21, "600 K": 1e+21, "900 K": 1e+21}, "seebeck_coefficient_at_that_power_factor_microvolt_per_K": {"300 K": 128, "600 K": 197, "900 K": 239}, "gap_of_these_bands_eV": 2.21}, "structure": {"origin_choice": 2, "cell": {"a": 3.919, "c": 8.161}, "sites": [["Bi", "2c", 0.25, 0.25, 0.1525], ["O", "2a", 0.75, 0.25, 0], ["Br", "2c", 0.25, 0.25, 0.6576]], "relaxed_in": "r²SCAN+rVV10", "starting_structure": "a measured one from the Crystallography Open Database"}, "ground_state": {"method": "r²SCAN+rVV10", "program": "dft", "energy_above_hull_meV_per_atom": 0, "magnetic_order": "none"}, "notes_on_the_results": {"notes": ["The bands have a gap of 2.21 eV, against a gap of 2.55 eV without spin–orbit coupling.", "Within 0.3 eV of their top, the valence bands have maxima at a point near k = (0.4, 0, 0.5) (4 valleys) and at Z (one valley, 0.17 eV lower). Here k is in the reciprocal axes of the conventional cell. Valleys with a barrier of under 15 meV between them count as one. Where two bands cross, the interpolation can make the crossing look like a valley.", "The sums count the calculated bands' states within 1.2 eV of the band edges, with BoltzTraP2's limit on the Fermi function's argument (fd._FD_XMAX) set to 60. For the second set, our script finds the mean squared velocity at each energy in bins of 0.005 meV, on up to eight randomly shifted k-meshes.", "BoltzTraP2 interpolated the bands from 433 k-points that symmetry leaves distinct, and misses further points near the edges by about 1 meV. The crystal's lattice planes lie up to 8.2 Å apart, so each k-point near a band edge was put on a line of 12 across the zone, at right angles to those planes. As a check, the sums were repeated with lines of half as many, and with a Fourier series that is smoother from one line to the next, each time with other random shifts. That changes the given tables of Seebeck coefficients and conductivities by 1% or less, with a coefficient's size taken as at least 86 μV/K and at most 500.", "The highest power factor is sought among the dopings of 10¹⁷ to 10²¹ per cm³ that give the coefficient the carriers' own sign, and leave the Fermi level within 0.5 eV of the gap. At 300, 600 and 900 K it is still rising at one of those limits."]}, "run_times": {"this_property": ["r²SCAN single point, 2 runs (6 atoms): 3 s (64 k-points) and 5 s (294 k-points) on 4 vCPUs (AMD EPYC).", "r²SCAN single point with band energies, 2 runs (6 atoms, 64 k-points): 4 s (bands at 17 k-points) and 6 s (bands at 71 k-points) on 4 vCPUs (AMD EPYC).", "r²SCAN+SOC single point with band energies (6 atoms, 64 k-points, bands at 40 k-points): 13 s on 4 vCPUs (AMD EPYC).", "r²SCAN+SOC single point with band energies, 2 runs (6 atoms, 64 k-points): 7 s (bands at 71 k-points) and 13 s (bands at 141 k-points) on 16 vCPUs (AMD EPYC).", "r²SCAN+SOC single point with band energies (6 atoms, 64 k-points, bands at 227 k-points): 2.6 min on 4 vCPUs (Intel Xeon).", "BoltzTraP2, band interpolation and Boltzmann transport, 3 runs (6 atoms, 8 bands): from 17 s (433 irreducible k-points) to 19 s (271 irreducible k-points) on 4 vCPUs (AMD EPYC), summing to 54 s.", "BoltzTraP2, band interpolation and search for valleys (6 atoms, 8 bands, 212 irreducible k-points): 3 s on 4 vCPUs (AMD EPYC).", "Together these used 22 vCPU-minutes."]}}